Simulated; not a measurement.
{"formula": "GeSi2As3", "space_group": "C2/m", "property": "point defect", "of": {"defect": "S on As's site", "site": ["As", "4i", 0.3344, 0, 0.3269]}, "method": {"name": "HSE06 supercell at one k-point, with the atoms held where r²SCAN+rVV10 left them after a search in PBEsol, and corrected for its size", "program": "VASP 6.6.1, with our DFT code for the band gap and the permittivities, and pydefect 0.10.1 for the correction"}, "notes": ["Charges from +1 to −1 were calculated, in a supercell of 48 atoms whose images lie 9.8 Å apart. There, at one mean-value k-point, away from Γ, VASP relaxed 13 defect structures with PBEsol, and then, with r²SCAN+rVV10, the best at each charge that the defect held. A relaxation stops, often at its first step in the second functional, once it is predicted to gain under 4 meV more in the first or 8 meV in the second, and that gain is counted. One that runs out of steps may have up to 50 meV left. The size correction (after Kumagai and Oba) uses a static permittivity of 8.8 to 12.5 by axis. Of three sites it is on the one that is lowest at a charge of +1, by 0.06 and 0.07 eV in PBEsol. Its other charges were started only there, and on another site its levels may differ.", "Only the nearest neighbours are listed, so longer bonds may be left out.", "A shallow level's depth isn't the hybrid's own, since the model takes its mass and permittivity from the study in r²SCAN."], "caution": "Some of these results are doubtful; see the notes after them.", "structure": {"cell": {"a": 16.132, "b": 3.707, "c": 9.63, "beta": 105.05}, "sites": [["Ge", "4i", 0.0682, 0, 0.0923], ["Si", "4i", 0.262, 0, 0.7066], ["Si", "4i", 0.3683, 0, 0.582], ["As", "4i", 0.0388, 0, 0.3325], ["As", "4i", 0.3344, 0, 0.3269], ["As", "4i", 0.3426, 0, 0.9507]], "relaxed_in": "r²SCAN+rVV10", "starting_structure": "a calculated one from the Open Quantum Materials Database"}, "values": {"host_band_gap_eV": 1.25, "stable_charges": [1, 0], "transition_levels": [{"charges": "+1/0", "above_valence_band_eV": 1.21, "below_conduction_band_eV": 0.04, "kind": "shallow donor"}]}, "ground_state": {"method": "r²SCAN+rVV10", "program": "our DFT code", "energy_above_hull_meV_per_atom": 0, "magnetic_order": "none"}, "notes_on_the_results": {"notes": ["VASP then ran HSE06 on three of the defect's structures and on the perfect cell, with the atoms held. Those are the states that were stable in r²SCAN or might become so, and the hybrid hasn't tested any other charge. The valence-band top is the perfect cell's highest level, moved by r²SCAN's step from its k-point to the true top, and the gap of 1.3 eV is HSE06's by our DFT code.", "As the Fermi level rises through the gap, the defect's charge goes from +1 to 0. (+1/0) is shallow: no deeper state of its electron was found, and a hydrogen-like model with a calculated band mass of 0.39 free-electron masses binds it by roughly 0.044 eV. No negative state was found to be stable in the gap (though the crossing (+1/−1) lies only 0.11 eV inside the conduction band).", "Counting from the valence-band top, the study from r²SCAN+rVV10's energies, in the same gap, has (+1/0) shallow, about 0.044 eV from the conduction-band bottom by a hydrogen-like model.", "At a charge of +1, it has 3 Si at 2.25 to 2.31 Å, where As had 3 Si at 2.38 Å, and lies 0.4 Å off the site.", "In HSE06 some of the charge is in a band at a charge of 0, so that state is left out.", "These further numbers aren't settled. A state at a charge of 0 isn't counted, since some of the charge is in a band. If it is counted, then by HSE06's own states, at +1, 0 and −1, (+1/0) lies 0.09 eV inside the conduction band. The energy of so spread an electron depends on the cell. At its one k-point, the perfect crystal's lowest empty level lies 0.48 eV above the conduction-band bottom, and the electron gains up to 0.12 eV by exchange with itself.", "The remaining notes are on the crystal's structure and ground state.", "At its size, the gap in r²SCAN+rVV10 is typically 20 to 40% too narrow, by our tests, and can be under half the real one."], "on_the_method": {"known_error": "Twenty donors' levels were 0.13 eV from measured ones on average, but the eight deeper than 0.1 eV were 0.3 off and the worst 1.2."}}, "run_times": {"this_property": ["Our DFT code, r²SCAN single point, 2 runs (12 atoms): 7 s (36 k-points) and 13 s (144 k-points) on 4 vCPUs (AMD EPYC).", "Our DFT code, r²SCAN single point with band energies (12 atoms, 36 k-points, bands at 90 k-points): 5 s on 16 vCPUs (AMD EPYC).", "Our DFT code, r²SCAN single point with band energies, 2 runs (12 atoms, 36 k-points): 13 s (bands at 32 k-points) and 16 s (bands at 45 k-points) on 4 vCPUs (AMD EPYC).", "Our DFT code, HSE06 single point with band energies (12 atoms, 60 k-points, bands at 4 k-points): 2.5 min on 16 vCPUs (AMD EPYC).", "Our DFT code, r²SCAN single point with band energies (12 atoms, 81 k-points, bands at 4 k-points): 12 s on 4 vCPUs (AMD EPYC).", "Our DFT code, r²SCAN DFPT Γ-point phonons, permittivity and Born charges with their ground state (12 atoms, 96 k-points, further k-points of its own for the field's response): 1.9 min on 16 vCPUs (AMD EPYC).", "pydefect, finite-size charge corrections, 14 runs: 2 to 4 s each on 4 vCPUs (Intel Xeon), summing to 36 s.", "Its runs, timed or not, include those on the perfect crystal, and the semilocal search for the defect's structures."]}}